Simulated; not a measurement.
{"formula": "CsUO3F", "space_group": "P2_1/m", "property": "refractive index and optical absorption", "method": {"name": "r²SCAN with spin–orbit coupling, by independent particles, with the shift that would give HSE06's gap without the coupling, and without excitons, local fields or phonons", "program": "dft", "known_error": "In our tests it missed 15 measured gaps of compounds of Tl, Pb or Bi by 0.4 eV on average, mostly too low, and eight refractive indices were 4% too high."}, "notes": ["Each transition is smeared by 0.1 eV, which limits how well an onset is placed.", "The onsets share the error of HSE06's gap.", "The remaining notes are on the crystal's structure and ground state.", "Where empty 5f levels set the gap, that in r²SCAN can be far narrower than a hybrid functional's, and we haven't tested it against measurement.", "With spin–orbit coupling a gap in r²SCAN is usually too narrow, so it needn't be nearer the real one than the gap without."], "caution": "Some of these results are doubtful; see the notes after them.", "structure": {"cell": {"a": 7.639, "b": 3.921, "c": 8.208, "beta": 111.18}, "sites": [["Cs", "2e", 0.194, 0.25, 0.2834], ["U", "2e", 0.338, 0.25, 0.8064], ["O", "2e", 0.1456, 0.25, 0.8909], ["O", "2e", 0.4911, 0.25, 0.6788], ["O", "2e", 0.5309, 0.25, 0.0945], ["F", "2e", 0.829, 0.25, 0.3706]], "relaxed_in": "r²SCAN", "starting_structure": "a calculated one, made by putting other elements into a structure from the Materials Project or the Crystallography Open Database and relaxing it with the learned potential PET-OMat"}, "values": {"refractive_index_at_long_wavelengths": 1.83, "electronic_permittivity": 3.34, "refractive_index_at_589_nm": 1.88, "refractive_index_at_589_nm_by_polarisation": {"at 51° from c": 1.8, "at 30° from a": 1.9, "along b": 1.92}, "birefringence_at_long_wavelengths": 0.119, "birefringence_at_589_nm": 0.116, "abbe_number": 21, "onset_of_direct_absorption_at_1_per_μm_eV": 3.65, "onset_above_band_gap_eV": 0.08, "onset_of_direct_absorption_at_10_per_μm_eV": 3.99, "direct_absorption_at_589_nm_per_μm": 0, "efficiency_of_an_ideal_solar_cell_0.5_μm_thick_by_direct_absorption_percent": 0.7}, "ground_state": {"method": "r²SCAN", "program": "dft", "energy_above_hull_meV_per_atom": 26, "magnetic_order": "none"}, "notes_on_the_results": {"notes": ["Every transition is moved up by 1.66 eV, which without the coupling would make the least direct gap 4.07 eV, as in HSE06. The coupling narrows r²SCAN's least direct gap by 0.42 eV, to 1.99 eV, which the shift makes 3.65 eV. It narrows r²SCAN's band gap by 0.43 eV, and the same change turns the 4.00 eV in HSE06 into 3.57 eV.", "Some polarisation reaches 1 per μm at 3.65 eV, and at 4.30 eV all of them do, a spread of 0.65 eV. The first polarisation lies along b and the last at 18° from a, 90° apart.", "Up to 11 eV, the mean ε₂, smoothed by 0.1 eV, has peaks of 1.8 at 4.1 eV, 1.7 at 5.8 eV and 2.4 at 8.4 eV.", "Without the coupling, by the same functional and shift, absorption would reach 1 per μm at 4.07 eV, which is 0.07 eV above its band gap of 4.00 eV; the spread between polarisations would be 0.25 eV; the index at 589 nm would be 1.88; the Abbe number would be 23.2; a film's efficiency would be 0.0%.", "With an empty 5f shell, the real absorption can begin far under HSE06's gap. UO₃'s begins about 1 eV under it (Wei et al., Chem. Sci. 16, 6744, 2025), and uranyl salts absorb from 2.5 eV (Skrodzki et al., Sci. Rep. 8, 11629, 2018), though our HSE06 gives UO₂F₂ a gap of 5.0 eV. r²SCAN misplaces the f levels of uranium, so the transitions from or to them are unreliable.", "A uranyl group also absorbs light from about 2.5 eV (Skrodzki et al., 2018, Sci. Rep. 8, 11629), by an excitation within the group, which a band gap leaves out."]}, "run_times": {"this_property": ["r²SCAN single point (12 atoms, 48 k-points): 15 s on 4 vCPUs (Intel Xeon Platinum 8124M).", "HSE06 single point with band energies (12 atoms, 48 k-points, bands at 6 k-points): 1.7 min on 16 vCPUs (Intel Xeon Platinum 8488C).", "r²SCAN+SOC single point with band energies (12 atoms, 48 k-points, with a search for the band edges over many further k-points): 12 s on 16 vCPUs (Intel Xeon).", "r²SCAN+SOC single point with independent-particle optics (12 atoms, 72 k-points, 1,944-point k-mesh for the optics, 140 empty bands): 15 min on 32 vCPUs (AMD EPYC).", "r²SCAN single point with independent-particle optics (12 atoms, 72 k-points, 1,944-point k-mesh for the optics, 118 bands): 78 s on 16 vCPUs (Intel Xeon).", "r²SCAN single point with independent-particle optics (12 atoms, 80 k-points, 118 bands, k·p interpolation between the k-points): 87 s on 4 vCPUs (Intel Xeon).", "Together these used 9.1 vCPU-hours."]}}